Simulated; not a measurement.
{"formula": "YNiRhGa2", "space_group": "P4/nmm", "property": "relaxed structure and formation energy", "method": {"name": "r²SCAN", "program": "dft", "known_error": "On alloys and other crystals with few anions or none in our tests, it missed measured formation enthalpies by 0.05 eV per atom and volumes by 1.5% on average. Its competing phases and elements may have used any of our builds. Put on one zero, their energies agreed within 0.13 meV per atom in nine of ten, but about one magnetic run in fifty ended in another state."}, "notes": ["A learned potential took the relaxation's first steps, and DFT finished it. No distortion of lower symmetry was looked for, except any that an order of spins or orbitals brings, so the crystal may be unstable against one.", "The hull is built from a list of measured and predicted phases of these elements, in the same method. Most of those were relaxed by a learned potential and then loosely by DFT, which in a few left the potential's cell as it was.", "In our tests the cohesive energies of 22 transition metals missed by 0.4 eV per atom on average, and a compound carries its elements' errors in proportion.", "The states at the Fermi level are averaged over about 0.1 eV.", "A label such as Ga1 counts that element's sites, in the structure's order.", "The formation energy is relative to hcp Y (ferromagnetic in r²SCAN, unlike the real metal; the moments lower that metal by about 40 meV per Y atom), ferromagnetic fcc Ni, fcc Rh and α-Ga.", "Our list of phases has no other structure of this formula, so none was compared."], "structure": {"origin_choice": 2, "cell": {"a": 4.205, "c": 9.47}, "sites": [["Y", "2c", 0.25, 0.25, 0.245], ["Ni", "2c", 0.25, 0.25, 0.6193], ["Rh", "2a", 0.75, 0.25, 0], ["Ga", "2b", 0.75, 0.25, 0.5], ["Ga", "2c", 0.25, 0.25, 0.8639]], "relaxed_in": "r²SCAN", "before_relaxation": {"source": "a guess, made by putting other elements into another crystal's structure, and relaxing or resizing it with learned potentials", "space_group": "P4/nmm", "origin_choice": 2, "cell": {"a": 4.199, "c": 9.507}, "sites": [["Y", "2c", 0.25, 0.25, 0.2449], ["Ni", "2c", 0.25, 0.25, 0.6195], ["Rh", "2a", 0.75, 0.25, 0], ["Ga", "2b", 0.75, 0.25, 0.5], ["Ga", "2c", 0.25, 0.25, 0.8633]]}}, "values": {"formation_energy_eV_per_atom": -0.759, "energy_above_hull_meV_per_atom": 2, "cohesive_energy_eV_per_atom": 4.74, "band_gap_eV": 0.0, "states_at_fermi_level_per_eV_per_atom": 0.49, "unenhanced_sommerfeld_coefficient_mJ_per_K2_per_mol_of_atoms": 1.17, "density_g_per_cm3": 7.74, "volume_Å3_per_atom": 16.74, "magnetic_order": "none", "dimensions_of_bonding": 3, "is_polar": false, "nearest_neighbours_Å": {"Ni–Ga": 2.32, "Rh–Ga": 2.47, "Y–Rh": 3.13}, "neighbours": {"Y": "4 Rh at 3.13 Å, 8 Ga (4 at 3.15 and 4 at 3.20 Å) and 4 Ni at 3.24 Å", "Ni": "5 Ga (1 at 2.32 and 4 at 2.39 Å) and 4 Y at 3.24 Å", "Rh": "4 Ga at 2.47 Å, 4 Rh at 2.97 Å and 4 Y at 3.13 Å [distorted cuboctahedron]", "Ga1": "4 Ni at 2.39 Å, 4 Ga at 2.97 Å and 4 Y at 3.20 Å", "Ga2": "1 Ni at 2.32 Å, 4 Rh at 2.47 Å and 4 Y at 3.15 Å"}, "shortest_distances_of_other_pairs_Å": {"Ni–Ni": 3.73}, "lowest_mixture_of_other_formulas": [{"formula": "YNi3Ga2", "space_group": "P-62m", "share_of_atoms": 0.4, "formation_energy_eV_per_atom": -0.566, "structure_is_by_analogy": true}, {"formula": "Y2Rh3Ga5", "space_group": "Ibam", "share_of_atoms": 0.4, "formation_energy_eV_per_atom": -0.876, "structure_is_from": "OQMD"}, {"formula": "Y2Rh4Ga3", "space_group": "Cmce", "share_of_atoms": 0.12, "formation_energy_eV_per_atom": -0.909, "structure_is_from": "OQMD"}, {"formula": "YRhGa", "space_group": "Pnma", "share_of_atoms": 0.08, "formation_energy_eV_per_atom": -0.943, "structure_is_from": "the Materials Project"}], "energy_above_that_mixture_meV_per_atom": 2}, "notes_on_the_results": {"notes": ["The YNi₃Ga₂ in the mixture lies 14 meV per atom below a measured form, which is in space group P6/mmm (COD 1523637).", "The relaxed crystal is itself among the listed phases, one built by analogy with a form of LaNiRhGa₂.", "No lower state came from starting with parallel or opposed spins."]}, "run_times": {"relaxation_and_ground_state": ["The learned potential PET-OMat, first guess at the structure, which DFT may not use (10 atoms): 8 s on 4 vCPUs (AMD EPYC).", "r²SCAN single point, 10 runs: from 8 s (10 atoms, 196 k-points, light settings) to 47 s (20 atoms, 98 k-points, spin-polarised, light settings) on 4 vCPUs (AMD EPYC), summing to 3.5 min.", "r²SCAN single point, 2 runs (20 atoms, 108 k-points, spin-polarised, light settings): 19 to 21 s each on 16 vCPUs (AMD EPYC).", "r²SCAN relaxation (10 atoms, 256 k-points, 5 steps): 9 s on 16 vCPUs (AMD EPYC).", "r²SCAN single point with band energies (10 atoms, 294 k-points, bands at 144 k-points): 12 s on 16 vCPUs (AMD EPYC).", "Together these used 31 vCPU-minutes."]}}